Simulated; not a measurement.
{"formula": "CsBiIn2Cl6", "space_group": "R3", "property": "spin–orbit splittings at the band edges", "method": {"name": "r²SCAN with spin–orbit coupling", "program": "dft", "known_error": "In our tests on 11 semiconductors with no atom heavier than tellurium, r²SCAN's split-off energies were typically 5% under the measured ones (in Carrier and Wei, arXiv:cond-mat/0403409), while its gaps are usually too narrow, and its spin splittings have had only one test against measurement (Sakano et al., arXiv:1205.3005)."}, "notes": ["The bands, and so the gap, were made self-consistent with spin–orbit coupling, with no atom moved.", "Coordinates of k are in the reciprocal axes of the conventional cell.", "The remaining notes are on the crystal's structure and ground state.", "Without spin–orbit coupling, the gap in r²SCAN+rVV10 of a compound of Pb, Bi or Po can be far wider than the real one, as it is in PbTe and Bi₂Te₃.", "With spin–orbit coupling a gap in r²SCAN+rVV10 is usually too narrow, so it needn't be nearer the real one than the gap without."], "caution": "The crystal's structure or ground state is in some doubt; see the notes after the results.", "values": {"r²SCAN_gap_without_the_coupling_eV": 3.03, "r²SCAN_gap_with_the_coupling_eV": 2.27, "valence_top_at": "near k = (0, 0, 0.75)", "conduction_bottom_at": "near k = (0, 0.17, 1.33)", "valence_spin_splitting_meV": 14, "conduction_spin_splitting_meV": 130, "conduction_spin_splitting_coefficient_α_eV_Å": 0.49}, "structure": {"cell": {"a": 8.128, "c": 17.613}, "sites": [["Cs", "3a", 0, 0, 0], ["Bi", "3a", 0, 0, 0.4598], ["In", "3a", 0, 0, 0.2336], ["In", "3a", 0, 0, 0.7559], ["Cl", "9b", 0.0567, 0.3185, 0.5337], ["Cl", "9b", 0.0313, 0.7676, 0.3557]], "relaxed_in": "r²SCAN+rVV10", "starting_structure": "a calculated one from the Alexandria database"}, "ground_state": {"method": "r²SCAN+rVV10", "program": "dft", "energy_above_hull_meV_per_atom": 160, "magnetic_order": "none"}, "notes_on_the_results": {"notes": ["Without the coupling, neither edge is a threefold level that lies clear of the other bands, so no split-off energy is given.", "Spins at the valence edge: the band's two branches lie 14 meV apart, with their spins along [0 0 1]. The edge is a valley away from the k-points at which time reversal makes them meet, so it has no linear coefficient.", "Spins at the conduction edge: the band's two branches lie 127 meV apart. The edge lies 0.160 Å⁻¹ from the zone-boundary point k = (0, 0, 1.5), where time reversal makes them meet, and 43 meV lower than the band there. Near that point they part by 2αk, with a linear coefficient α of 0.49 eV Å across [0 0 1] and next to nothing along it. The spins point towards the point or away from it, in a radial pattern. Their component along any one axis makes up at most 50% of their squared length, with each direction of k weighted by its splitting squared. Rashba's pattern makes up 2% of the spins' squared length, with the same weights.", "The remaining notes are on the crystal's structure and ground state.", "The crystal's relaxation moved far from the starting structure."]}, "run_times": {"this_property": ["r²SCAN single point, 2 runs (10 atoms): 9 s (3×3×3 k-mesh) and 19 s (5×5×5 k-mesh) on 4 vCPUs (Intel Xeon).", "r²SCAN single point with band energies, 2 runs (10 atoms, 3×3×3 k-mesh): 11 s (bands at 10 k-points) and 22 s (bands at 48 k-points) on 4 vCPUs (Intel Xeon).", "r²SCAN+SOC single point with band energies (10 atoms, 3×3×3 k-mesh, with a search for the band edges over many further k-points): 30 s on 16 vCPUs (Intel Xeon).", "Together these used 12 vCPU-minutes."]}}